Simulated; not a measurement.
{"formula": "KYHP3O10", "space_group": "P-1", "property": "dielectric response", "method": {"name": "r²SCAN perturbation theory, at 0 K", "program": "dft"}, "notes": ["Any group that turns in the real crystal, and would add to the static permittivity, is held here in one orientation.", "The indices and the reflectance, at normal incidence, hold well below the gap and above the vibrations, and the polarisability is by Clausius and Mossotti's relation. A single permittivity is a mean over directions, and the single index and the reflectance follow from the mean electronic permittivity. The principal indices are listed lowest first, and the birefringence is their spread.", "Tensors have x along a and y in the plane of a and b, and a Born tensor is that of the atom at its site's listed position, with a row for each direction of the field. An element's sites are numbered in the structure's order.", "The listed frequencies are harmonic, at Γ and transverse, with each degenerate set given once. Stability away from Γ wasn't calculated.", "The remaining notes are on the crystal's structure and ground state.", "The gap in r²SCAN is typically 20 to 30% too narrow, by our tests."], "caution": "Some of these results are doubtful; see the notes after them.", "structure": {"cell": {"a": 6.868, "b": 7.643, "c": 8.529, "alpha": 73.44, "beta": 73.69, "gamma": 82.37}, "sites": [["K", "2i", 0.2047, 0.2155, 0.0402], ["Y", "2i", 0.2244, 0.1279, 0.5112], ["H", "2i", 0.3152, 0.7031, 0.0763], ["P", "2i", 0.1471, 0.536, 0.6357], ["P", "2i", 0.3306, 0.7302, 0.8111], ["P", "2i", 0.3317, 0.8104, 0.3411], ["O", "2i", 0.0441, 0.3462, 0.3405], ["O", "2i", 0.1338, 0.9303, 0.3734], ["O", "2i", 0.1352, 0.334, 0.6718], ["O", "2i", 0.1942, 0.8939, 0.7557], ["O", "2i", 0.2581, 0.6456, 0.0061], ["O", "2i", 0.2825, 0.5609, 0.7514], ["O", "2i", 0.282, 0.6013, 0.4463], ["O", "2i", 0.4175, 0.8066, 0.1606], ["O", "2i", 0.4451, 0.2471, 0.2476], ["O", "2i", 0.469, 0.87, 0.4266]], "relaxed_in": "r²SCAN", "starting_structure": "a calculated one from the Materials Cloud three-dimensional crystals database, as copied in the data set Massive Atomic Diversity"}, "values": {"static_permittivity": 7.0, "electronic_permittivity": 2.55, "ionic_permittivity": 4.45, "refractive_index": 1.6, "principal_refractive_indices": [1.579, 1.594, 1.619], "birefringence": 0.04, "reflectance_below_the_gap": 0.053, "electronic_polarisability_Å3_per_formula_unit": 16.7, "static_permittivity_tensor": [[6.56, 0.53, 0.65], [0.53, 7.82, 0.39], [0.65, 0.39, 6.62]], "electronic_permittivity_tensor": [[2.57, 0.03, 0.03], [0.03, 2.57, 0.03], [0.03, 0.03, 2.52]], "born_charges_e": [{"site": "K", "mean": 1.25, "tensor": [[1.22, -0.03, -0.05], [-0.04, 1.1, -0.02], [-0.09, -0.02, 1.43]]}, {"site": "Y", "mean": 3.8, "tensor": [[4.17, -0.15, 0.05], [-0.17, 4.1, 0.06], [0.02, -0.05, 3.13]]}, {"site": "H", "mean": 0.91, "tensor": [[0.78, 0.44, 0.42], [0.5, 0.78, 0.46], [0.85, 0.83, 1.17]]}, {"site": "P1", "mean": 3.49, "tensor": [[3.55, -0.09, 0.11], [0.54, 3.86, -0.21], [0.25, 0.12, 3.06]]}, {"site": "P2", "mean": 3.51, "tensor": [[3.5, 0.4, 0.27], [0.02, 3.26, 0.02], [0.08, -0.07, 3.77]]}, {"site": "P3", "mean": 3.42, "tensor": [[3.22, 0.25, 0.12], [-0.02, 3.42, 0.33], [-0.16, 0, 3.62]]}, {"site": "O1", "mean": -1.55, "tensor": [[-1.93, 0.74, -0.18], [0.48, -1.6, 0.12], [-0.12, 0.04, -1.13]]}, {"site": "O2", "mean": -1.73, "tensor": [[-2.17, 0.25, 0.21], [0.29, -1.84, -0.3], [0.2, -0.21, -1.19]]}, {"site": "O3", "mean": -1.66, "tensor": [[-1.11, -0.13, -0.05], [-0.16, -2.77, -0.2], [-0.05, -0.16, -1.11]]}, {"site": "O4", "mean": -1.6, "tensor": [[-1.41, 0.3, -0.23], [0.45, -1.77, 0.56], [-0.23, 0.52, -1.61]]}, {"site": "O5", "mean": -1.53, "tensor": [[-1.1, -0.23, -0.33], [-0.26, -1.01, -0.22], [-0.38, -0.23, -2.46]]}, {"site": "O6", "mean": -1.75, "tensor": [[-1.86, -0.81, -0.72], [-0.81, -1.96, -0.51], [-0.76, -0.57, -1.42]]}, {"site": "O7", "mean": -1.62, "tensor": [[-1.12, -0.26, 0.48], [-0.3, -1.73, 0.72], [0.45, 0.62, -2.02]]}, {"site": "O8", "mean": -1.59, "tensor": [[-1.19, -0.17, -0.08], [-0.11, -1.29, -0.55], [-0.19, -0.68, -2.29]]}, {"site": "O9", "mean": -1.6, "tensor": [[-2.13, -0.13, 0.54], [-0.15, -1.01, 0.11], [0.48, 0.09, -1.65]]}, {"site": "O10", "mean": -1.75, "tensor": [[-2.4, -0.39, -0.54], [-0.26, -1.54, -0.36], [-0.35, -0.23, -1.3]]}], "infrared_active_frequencies_cm-1": [61, 105, 108, 128, 143, 157, 164, 174, 185, 195, 208, 215, 238, 249, 262, 283, 310, 336, 348, 384, 390, 425, 481, 504, 509, 524, 538, 564, 573, 601, 693, 775, 885, 913, 968, 1004, 1016, 1056, 1086, 1123, 1181, 1194, 1258, 1282, 2761], "permittivity_that_each_adds": [0.62, 0.22, 0.17, 0.28, 0.03, 0.26, 0.04, 0.07, 0.09, 0.23, 0.17, 0.39, 0.26, 0.11, 0.11, 0.16, 0.08, 0.03, 0.1, 0.02, 0.0, 0.05, 0.02, 0.06, 0.04, 0.08, 0.06, 0.01, 0.05, 0.0, 0.04, 0.02, 0.03, 0.07, 0.04, 0.04, 0.06, 0.06, 0.06, 0.02, 0.06, 0.04, 0.04, 0.01, 0.05], "other_optical_frequencies_cm-1": [65, 82, 93, 102, 114, 123, 134, 139, 152, 160, 176, 192, 197, 202, 220, 228, 233, 260, 293, 314, 329, 350, 373, 382, 438, 484, 503, 514, 522, 533, 566, 578, 606, 707, 776, 896, 912, 958, 1017, 1020, 1078, 1089, 1133, 1183, 1216, 1233, 1281, 2764], "highest_polar_longitudinal_frequency_cm-1": 2836}, "ground_state": {"method": "r²SCAN", "program": "dft", "energy_above_hull_meV_per_atom": 0, "magnetic_order": "none"}, "notes_on_the_results": {"notes": ["Of the 4.45 that the ions add to the mean permittivity, 0.62 comes from the vibration at 61 cm⁻¹ (kinetic energy 89% K) and 0.39 from that at 215 cm⁻¹ (48% O and 44% Y). The polar vibrations' mean frequency, weighted by what each adds and taken over inverse squares, is 128 cm⁻¹.", "The lowest optical vibration's kinetic energy is 89% K, and the highest one's 93% H.", "A proton lies in a short hydrogen bond, which harmonic vibrations describe poorly.", "The structure's symmetry forbids piezoelectricity."], "on_the_method": {"known_error": "In our tests against measurements, in r²SCAN, electronic permittivities of main-group and closed-shell compounds were typically 4% too high (65 crystals), and static ones under 20 were 4% off (85, mostly measured at room temperature), but no tested crystal was molecular or hydrogen-bonded."}}, "run_times": {"this_property": ["r²SCAN DFPT Γ-point phonons, permittivity and Born charges with their ground state (32 atoms, 24 k-points, further k-points of its own for the field's response): 86 s on 16 vCPUs (AMD EPYC)."]}}